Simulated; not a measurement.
{"material": "amorphous Hf₀.₉Y₀.₁O₁.₉₅ on Ge", "family": "amorphous insulators on silicon, germanium and other cubic channels", "design": {"channel": "Ge", "host": "Hf", "guest": "Y", "share": 0.1, "nitrogen": 0}, "what": "one periodic stack of amorphous Hf₀.₉Y₀.₁O₁.₉₅ and Ge(001), with two interfaces", "formula": "Hf37Y4Ge88O96", "method": "A stack is periodic, with two abrupt interfaces on Ge(001), and has no native oxide, interlayer, hydrogen or fixed charge. The insulator has just enough extra anions to take the electrons of the faces' cut bonds. The insulator was melted and quenched between the faces by the learned potential PET-MAD, with every mass set to 25 u, under restraints that keep the channel whole, its back bonds free of anions, the anions apart and the film unpolarised. Then r²SCAN relaxed it for up to about eight steps at one k-point, with the channel's inner planes held, and lined up the two sides by the potentials at their atoms. The insulator's edges are medians over 6 cells of the glass alone, which PET-MAD quenched and r²SCAN relaxed. They are from PBE0 with 1/ε∞ of exact exchange, in one snapshot of PET-MAD's zero-point and 300 K vibrations. The channel's edges are HSE06's at r²SCAN's lattice, with the valence edge raised as spin–orbit coupling raises r²SCAN's. The code is our DFT code, but for the channel's lattice and spin–orbit shift and the glass's ε∞, which are VASP's.", "check_against_measurements": {"summary": "This method failed its check, against internal photoemission from one group on 12 channels and photoemission from seven groups on silicon. Between channels, a change in the insulator's conduction edge over the channel's valence edge was 0.68 eV off (root mean square), where 0.5 was allowed and predicting no change gives 0.70. A change of insulator was 0.69 eV off for electrons, against 0.64, and 0.87 for holes, against 0.92. Without silica, both were about twice as far off as predicting no change. Against internal photoemission, the conduction edges of insulators other than silica lay 0.5 eV too low on silicon, on average, and 0.5 eV too high on germanium. Barriers for holes were 0.7 eV too high on average, and Al₂O₃'s and HfO₂'s on silicon 0.9 to 2.3 eV too high. Nine of the alloy channels weren't compared, SiGe among them. The channel's gap, which the barrier for electrons subtracts, is unchecked, as are the density, the permittivity and the bonds.", "properties": {}}, "caveats": ["The potential feels no long-range field, and it sets where the ions near the interface end up, and so the interface's dipole. Melting eight pairs again in r²SCAN moved their mean barriers by up to 0.7 eV, and the standard errors leave that out.", "A stack has a gap if r²SCAN gives it over 0.3 eV at its one k-point. The others are averaged in, and the mean is unsound if they are the majority.", "By our own rule, a cell is partly crystallised if its cations' strongest Bragg peak is over half a perfect crystal's. Glassy ones have 0.15 to 0.4 of it, and some lie between.", "The hybrid's gaps of these glasses can miss those of real films by about 2 eV either way. Silica's is 9.9 eV against a measured 8.9 (Afanas'ev and Stesmans, 2000)."], "against_photoemission": "This very pair wasn't compared. In the check's HfO₂ on Ge, the insulator's conduction edge over the channel's valence edge is 0.52 eV above one group's measured value, and the barrier for holes is within 0.1 eV of what follows from that group's gap of the insulator. This design may miss by another amount.", "this_stack": {"electron_barrier_ev": 2.287, "hole_barrier_ev": 3.26, "r2scan_gap_at_one_k_point_ev": 0.748}, "mean_of_all_stacks": {"electron_barrier_ev": 2.631, "hole_barrier_ev": 2.916, "percent_with_a_gap": 80.0}, "partly_crystallised": false, "strongest_bragg_peak_of_the_cations": 0.186, "mean_atom_of_the_channel_faces": {"bonds_to_insulator_anions": 2.125, "bonds_to_insulator_cations": 0.062, "bonds_along_the_face": 0.0, "share_with_under_four_bonds": 0.0}, "largest_force_left_ev_angstrom": 0.471, "quench_ps": 13.8, "structure_from_learned_potential": {"lattice_angstrom": [[11.361, 0.0, 0.0], [0.0, 11.361, 0.0], [0.0, 0.0, 32.806]], "sites_fractional": [["Ge", 0.0152, 0.0135, 0.4404], ["Ge", 0.2245, 0.2318, 0.4339], ["Ge", 0.9695, 0.4668, 0.4397], ["Ge", 0.263, 0.7709, 0.4345], ["Ge", 0.4765, 0.9911, 0.4402], ["Ge", 0.7697, 0.2517, 0.4315], ["Ge", 0.5284, 0.5349, 0.4379], ["Ge", 0.7288, 0.7444, 0.4267], ["Ge", 0.1128, 0.3747, 0.3918], ["Ge", 0.3749, 0.129, 0.3918], ["Ge", 0.1209, 0.8763, 0.3922], ["Ge", 0.3757, 0.6256, 0.3929], ["Ge", 0.6249, 0.3769, 0.3946], ["Ge", 0.8857, 0.122, 0.3889], ["Ge", 0.6117, 0.8837, 0.3874], ["Ge", 0.8738, 0.618, 0.3932], ["Ge", 0.0021, 0.2494, 0.3454], ["Ge", 0.249, 0.0014, 0.348], ["Ge", 0.9981, 0.7465, 0.3492], ["Ge", 0.2489, 0.4984, 0.3497], ["Ge", 0.5012, 0.2534, 0.3489], ["Ge", 0.7511, 0.9996, 0.3471], ["Ge", 0.4956, 0.749, 0.3461], ["Ge", 0.7494, 0.4974, 0.3481], ["Ge", 0.125, 0.125, 0.303], ["Ge", 0.375, 0.375, 0.303], ["Ge", 0.125, 0.625, 0.303], ["Ge", 0.375, 0.875, 0.303], ["Ge", 0.625, 0.125, 0.303], ["Ge", 0.875, 0.375, 0.303], ["Ge", 0.625, 0.625, 0.303], ["Ge", 0.875, 0.875, 0.303], ["Ge", 0.0, 0.0, 0.2597], ["Ge", 0.25, 0.25, 0.2597], ["Ge", 0.0, 0.5, 0.2597], ["Ge", 0.25, 0.75, 0.2597], ["Ge", 0.5, 0.0, 0.2597], ["Ge", 0.75, 0.25, 0.2597], ["Ge", 0.5, 0.5, 0.2597], ["Ge", 0.75, 0.75, 0.2597], ["Ge", 0.125, 0.375, 0.2164], ["Ge", 0.375, 0.125, 0.2164], ["Ge", 0.125, 0.875, 0.2164], ["Ge", 0.375, 0.625, 0.2164], ["Ge", 0.625, 0.375, 0.2164], ["Ge", 0.875, 0.125, 0.2164], ["Ge", 0.625, 0.875, 0.2164], ["Ge", 0.875, 0.625, 0.2164], ["Ge", 0.0, 0.25, 0.1731], ["Ge", 0.25, 0.0, 0.1731], ["Ge", 0.0, 0.75, 0.1731], ["Ge", 0.25, 0.5, 0.1731], ["Ge", 0.5, 0.25, 0.1731], ["Ge", 0.75, 0.0, 0.1731], ["Ge", 0.5, 0.75, 0.1731], ["Ge", 0.75, 0.5, 0.1731], ["Ge", 0.125, 0.125, 0.1299], ["Ge", 0.375, 0.375, 0.1299], ["Ge", 0.125, 0.625, 0.1299], ["Ge", 0.375, 0.875, 0.1299], ["Ge", 0.625, 0.125, 0.1299], ["Ge", 0.875, 0.375, 0.1299], ["Ge", 0.625, 0.625, 0.1299], ["Ge", 0.875, 0.875, 0.1299], ["Ge", 0.0079, 0.995, 0.0848], ["Ge", 0.2585, 0.241, 0.086], ["Ge", 0.0019, 0.5019, 0.0894], ["Ge", 0.2517, 0.7487, 0.0851], ["Ge", 0.5051, 0.0004, 0.0835], ["Ge", 0.7474, 0.2514, 0.0861], ["Ge", 0.505, 0.4921, 0.083], ["Ge", 0.7536, 0.7523, 0.084], ["Ge", 0.1319, 0.381, 0.0501], ["Ge", 0.403, 0.1447, 0.0383], ["Ge", 0.1407, 0.8791, 0.038], ["Ge", 0.3787, 0.6215, 0.0419], ["Ge", 0.639, 0.372, 0.035], ["Ge", 0.8819, 0.131, 0.0465], ["Ge", 0.647, 0.886, 0.037], ["Ge", 0.8895, 0.6269, 0.0444], ["Ge", 0.9845, 0.2837, 0.0093], ["Ge", 0.288, 0.9978, 0.996], ["Ge", 0.0376, 0.7214, 0.9979], ["Ge", 0.2396, 0.4993, 0.9998], ["Ge", 0.5922, 0.2323, 0.9753], ["Ge", 0.7957, 0.0157, 0.9916], ["Ge", 0.4923, 0.7675, 0.0025], ["Ge", 0.7905, 0.5002, 0.9954], ["O", 0.3096, 0.7688, 0.6003], ["O", 0.3486, 0.8863, 0.8183], ["O", 0.8668, 0.3548, 0.4555], ["Hf", 0.2507, 0.9078, 0.7162], ["Hf", 0.4392, 0.2648, 0.6032], ["O", 0.695, 0.1089, 0.9619], ["O", 0.7159, 0.7073, 0.7136], ["O", 0.711, 0.9948, 0.7494], ["O", 0.1515, 0.5054, 0.6731], ["O", 0.1625, 0.4753, 0.891], ["O", 0.0534, 0.2228, 0.6537], ["Hf", 0.1885, 0.3788, 0.7804], ["O", 0.252, 0.2733, 0.4863], ["O", 0.1462, 0.0995, 0.4562], ["Hf", 0.9806, 0.8591, 0.7294], ["Hf", 0.9933, 0.7604, 0.8205], ["Hf", 0.5874, 0.6356, 0.8372], ["O", 0.4106, 0.0635, 0.4888], ["Y", 0.9664, 0.9762, 0.5623], ["O", 0.3032, 0.937, 0.6612], ["O", 0.4615, 0.1703, 0.9562], ["O", 0.1169, 0.7881, 0.6781], ["O", 0.2932, 0.0339, 0.7528], ["O", 0.8625, 0.1855, 0.705], ["Hf", 0.4396, 0.5538, 0.5419], ["O", 0.5426, 0.2288, 0.731], ["Hf", 0.1684, 0.3361, 0.6811], ["O", 0.5217, 0.4922, 0.8635], ["O", 0.8654, 0.9224, 0.69], ["O", 0.0872, 0.8173, 0.5723], ["Y", 0.0659, 0.9443, 0.9147], ["O", 0.7265, 0.8682, 0.9168], ["O", 0.3805, 0.8667, 0.4515], ["O", 0.0068, 0.3616, 0.8085], ["Hf", 0.488, 0.7569, 0.6203], ["Hf", 0.4664, 0.3643, 0.708], ["O", 0.3985, 0.0986, 0.8437], ["Hf", 0.7501, 0.0343, 0.9003], ["O", 0.8829, 0.0814, 0.862], ["O", 0.9668, 0.6783, 0.7258], ["O", 0.2946, 0.3571, 0.728], ["Hf", 0.6678, 0.0116, 0.6058], ["O", 0.4393, 0.9623, 0.903], ["O", 0.1158, 0.8181, 0.7732], ["Hf", 0.1318, 0.6497, 0.9055], ["O", 0.5062, 0.7734, 0.8668], ["O", 0.5003, 0.3515, 0.6508], ["Hf", 0.9129, 0.2816, 0.7568], ["O", 0.8944, 0.8804, 0.7839], ["O", 0.6319, 0.1593, 0.8835], ["O", 0.1076, 0.3385, 0.578], ["O", 0.6617, 0.053, 0.6704], ["O", 0.9596, 0.5871, 0.8936], ["O", 0.9481, 0.8263, 0.8738], ["O", 0.2029, 0.2188, 0.8928], ["Hf", 0.5342, 0.675, 0.7325], ["O", 0.8323, 0.4313, 0.7434], ["O", 0.31, 0.166, 0.5685], ["O", 0.2906, 0.7311, 0.7293], ["Hf", 0.1519, 0.1898, 0.6001], ["Hf", 0.2517, 0.1016, 0.5154], ["O", 0.6767, 0.6297, 0.7848], ["Hf", 0.3429, 0.4571, 0.8775], ["O", 0.2601, 0.5731, 0.5452], ["Hf", 0.7577, 0.9844, 0.4896], ["O", 0.0749, 0.3141, 0.7329], ["O", 0.9821, 0.3153, 0.8844], ["O", 0.4074, 0.7346, 0.5234], ["Hf", 0.1422, 0.6337, 0.7124], ["O", 0.4785, 0.6818, 0.6728], ["Hf", 0.6887, 0.147, 0.7212], ["O", 0.3248, 0.6274, 0.8979], ["O", 0.4738, 0.4975, 0.4858], ["O", 0.1393, 0.6945, 0.8456], ["O", 0.2762, 0.9292, 0.5336], ["O", 0.5849, 0.9354, 0.4812], ["O", 0.9154, 0.6057, 0.807], ["O", 0.544, 0.4985, 0.7286], ["Hf", 0.1795, 0.8608, 0.6265], ["O", 0.2611, 0.4027, 0.9582], ["O", 0.6772, 0.9727, 0.8394], ["O", 0.6397, 0.8513, 0.6377], ["Hf", 0.4991, 0.9432, 0.8463], ["Y", 0.2785, 0.7, 0.7979], ["Hf", 0.9124, 0.4644, 0.8524], ["Hf", 0.0383, 0.185, 0.8433], ["O", 0.0837, 0.0141, 0.6207], ["O", 0.8013, 0.8327, 0.4626], ["O", 0.9037, 0.3947, 0.9805], ["O", 0.7388, 0.6547, 0.8667], ["O", 0.379, 0.869, 0.9807], ["O", 0.7565, 0.3983, 0.8554], ["Y", 0.1695, 0.4159, 0.5246], ["Hf", 0.8074, 0.0374, 0.8017], ["O", 0.9447, 0.9986, 0.4892], ["O", 0.5712, 0.1512, 0.5958], ["O", 0.4218, 0.3921, 0.564], ["O", 0.2412, 0.0447, 0.9464], ["O", 0.7591, 0.199, 0.7786], ["O", 0.2999, 0.4553, 0.8204], ["Hf", 0.227, 0.7493, 0.5385], ["O", 0.5264, 0.9127, 0.5763], ["O", 0.9932, 0.7642, 0.9475], ["O", 0.1245, 0.0245, 0.8532], ["O", 0.534, 0.6286, 0.5851], ["Hf", 0.8166, 0.5988, 0.7517], ["Hf", 0.8236, 0.7204, 0.9127], ["Hf", 0.9543, 0.0723, 0.6657], ["O", 0.0953, 0.1084, 0.5464], ["O", 0.1399, 0.6088, 0.9744], ["Hf", 0.392, 0.7872, 0.9176], ["O", 0.0608, 0.2196, 0.9686], ["O", 0.8529, 0.0491, 0.6163], ["O", 0.6399, 0.3458, 0.9411], ["Hf", 0.2608, 0.0446, 0.811], ["O", 0.0462, 0.4921, 0.4842], ["O", 0.7646, 0.9753, 0.5492], ["Hf", 0.1177, 0.329, 0.9257], ["Hf", 0.453, 0.902, 0.5227], ["O", 0.4267, 0.3034, 0.8894], ["O", 0.7261, 0.1456, 0.468], ["O", 0.2818, 0.2584, 0.6408], ["Hf", 0.3652, 0.1364, 0.9075], ["O", 0.1902, 0.2157, 0.8086], ["O", 0.1596, 0.5524, 0.7652], ["O", 0.1865, 0.7398, 0.4798], ["O", 0.5071, 0.706, 0.9536], ["O", 0.5315, 0.854, 0.7271], ["Hf", 0.678, 0.8802, 0.6975], ["O", 0.2095, 0.8123, 0.9174], ["O", 0.4613, 0.6665, 0.7911], ["O", 0.8923, 0.0096, 0.9475], ["Hf", 0.612, 0.3317, 0.883], ["O", 0.6354, 0.6419, 0.4529], ["O", 0.9671, 0.129, 0.7904], ["O", 0.7741, 0.6041, 0.9562], ["O", 0.0814, 0.9926, 0.7087]]}, "structure_after_r2scan": {"lattice_angstrom": [[11.361, 0.0, 0.0], [0.0, 11.361, 0.0], [0.0, 0.0, 32.806]], "sites_fractional": [["Ge", 0.0022, 0.0169, 0.4385], ["Ge", 0.2128, 0.233, 0.4338], ["Ge", 0.9623, 0.4702, 0.4373], ["Ge", 0.2533, 0.7714, 0.4343], ["Ge", 0.4637, 0.9925, 0.4384], ["Ge", 0.763, 0.256, 0.4297], ["Ge", 0.5188, 0.5355, 0.4371], ["Ge", 0.7186, 0.7455, 0.4264], ["Ge", 0.1065, 0.3762, 0.3909], ["Ge", 0.3668, 0.1343, 0.3923], ["Ge", 0.114, 0.8781, 0.3924], ["Ge", 0.3682, 0.6272, 0.393], ["Ge", 0.6184, 0.3799, 0.3943], ["Ge", 0.8765, 0.1249, 0.3876], ["Ge", 0.6031, 0.8852, 0.3874], ["Ge", 0.8673, 0.6232, 0.3929], ["Ge", 0.9996, 0.2474, 0.3445], ["Ge", 0.246, 0.0008, 0.3481], ["Ge", 0.996, 0.7458, 0.3482], ["Ge", 0.2471, 0.4969, 0.3487], ["Ge", 0.4992, 0.253, 0.3482], ["Ge", 0.7467, 0.9964, 0.3463], ["Ge", 0.4925, 0.7471, 0.3457], ["Ge", 0.7475, 0.4979, 0.3477], ["Ge", 0.125, 0.125, 0.303], ["Ge", 0.375, 0.375, 0.303], ["Ge", 0.125, 0.625, 0.303], ["Ge", 0.375, 0.875, 0.303], ["Ge", 0.625, 0.125, 0.303], ["Ge", 0.875, 0.375, 0.303], ["Ge", 0.625, 0.625, 0.303], ["Ge", 0.875, 0.875, 0.303], ["Ge", 0.0, 0.0, 0.2597], ["Ge", 0.25, 0.25, 0.2597], ["Ge", 0.0, 0.5, 0.2597], ["Ge", 0.25, 0.75, 0.2597], ["Ge", 0.5, 0.0, 0.2597], ["Ge", 0.75, 0.25, 0.2597], ["Ge", 0.5, 0.5, 0.2597], ["Ge", 0.75, 0.75, 0.2597], ["Ge", 0.125, 0.375, 0.2164], ["Ge", 0.375, 0.125, 0.2164], ["Ge", 0.125, 0.875, 0.2164], ["Ge", 0.375, 0.625, 0.2164], ["Ge", 0.625, 0.375, 0.2164], ["Ge", 0.875, 0.125, 0.2164], ["Ge", 0.625, 0.875, 0.2164], ["Ge", 0.875, 0.625, 0.2164], ["Ge", 0.0, 0.25, 0.1731], ["Ge", 0.25, 0.0, 0.1731], ["Ge", 0.0, 0.75, 0.1731], ["Ge", 0.25, 0.5, 0.1731], ["Ge", 0.5, 0.25, 0.1731], ["Ge", 0.75, 0.0, 0.1731], ["Ge", 0.5, 0.75, 0.1731], ["Ge", 0.75, 0.5, 0.1731], ["Ge", 0.125, 0.125, 0.1299], ["Ge", 0.375, 0.375, 0.1299], ["Ge", 0.125, 0.625, 0.1299], ["Ge", 0.375, 0.875, 0.1299], ["Ge", 0.625, 0.125, 0.1299], ["Ge", 0.875, 0.375, 0.1299], ["Ge", 0.625, 0.625, 0.1299], ["Ge", 0.875, 0.875, 0.1299], ["Ge", 0.0029, 0.9975, 0.0853], ["Ge", 0.2581, 0.2435, 0.0855], ["Ge", 0.0017, 0.5022, 0.0893], ["Ge", 0.248, 0.75, 0.0849], ["Ge", 0.5028, 0.0003, 0.0837], ["Ge", 0.7419, 0.2561, 0.0869], ["Ge", 0.5027, 0.4941, 0.0828], ["Ge", 0.7501, 0.7528, 0.0844], ["Ge", 0.1286, 0.3797, 0.0483], ["Ge", 0.3957, 0.1376, 0.0375], ["Ge", 0.1311, 0.8805, 0.0381], ["Ge", 0.3714, 0.6205, 0.0408], ["Ge", 0.6337, 0.3738, 0.0343], ["Ge", 0.8719, 0.1316, 0.0475], ["Ge", 0.6376, 0.8824, 0.0361], ["Ge", 0.8828, 0.6247, 0.045], ["Ge", 0.977, 0.2807, 0.0101], ["Ge", 0.2737, 0.998, 0.9958], ["Ge", 0.0236, 0.7247, 0.9997], ["Ge", 0.2273, 0.5026, 0.997], ["Ge", 0.5534, 0.2296, 0.9792], ["Ge", 0.7721, 0.0256, 0.9931], ["Ge", 0.4796, 0.768, 0.001], ["Ge", 0.7867, 0.499, 0.9955], ["O", 0.2844, 0.7753, 0.5999], ["O", 0.3164, 0.8837, 0.8157], ["O", 0.8635, 0.3558, 0.4533], ["Hf", 0.2986, 0.8939, 0.7141], ["Hf", 0.4126, 0.2658, 0.603], ["O", 0.6657, 0.1143, 0.965], ["O", 0.6618, 0.7158, 0.7222], ["O", 0.669, 0.9959, 0.7513], ["O", 0.1139, 0.5136, 0.6759], ["O", 0.124, 0.4794, 0.8912], ["O", 0.018, 0.2309, 0.6522], ["Hf", 0.1555, 0.3799, 0.7813], ["O", 0.2356, 0.2748, 0.4864], ["O", 0.133, 0.1011, 0.4548], ["Hf", 0.9633, 0.8728, 0.7305], ["Hf", 0.9642, 0.7647, 0.822], ["Hf", 0.5611, 0.6294, 0.8384], ["O", 0.3856, 0.0643, 0.487], ["Y", 0.9441, 0.9757, 0.5638], ["O", 0.2913, 0.948, 0.6574], ["O", 0.4317, 0.1658, 0.9533], ["O", 0.1101, 0.8052, 0.6838], ["O", 0.2541, 0.0224, 0.7495], ["O", 0.8231, 0.1935, 0.7053], ["Hf", 0.4202, 0.5556, 0.5412], ["O", 0.5082, 0.234, 0.7342], ["Hf", 0.1306, 0.3431, 0.6816], ["O", 0.4859, 0.4962, 0.8675], ["O", 0.8267, 0.9153, 0.6935], ["O", 0.0674, 0.8224, 0.5737], ["Y", 0.0414, 0.9488, 0.9168], ["O", 0.7, 0.8749, 0.9208], ["O", 0.3754, 0.8626, 0.451], ["O", 0.9756, 0.3642, 0.8092], ["Hf", 0.4637, 0.7643, 0.6159], ["Hf", 0.4265, 0.3589, 0.7072], ["O", 0.3639, 0.0942, 0.8417], ["Hf", 0.7214, 0.0391, 0.9019], ["O", 0.853, 0.0827, 0.8627], ["O", 0.9337, 0.6866, 0.7243], ["O", 0.2575, 0.3539, 0.7282], ["Hf", 0.6428, 0.0135, 0.6053], ["O", 0.4087, 0.9625, 0.9016], ["O", 0.0834, 0.806, 0.7751], ["Hf", 0.1016, 0.6548, 0.9066], ["O", 0.4706, 0.7721, 0.8665], ["O", 0.4768, 0.3438, 0.6516], ["Hf", 0.8794, 0.2858, 0.7573], ["O", 0.8688, 0.8896, 0.7856], ["O", 0.6108, 0.1682, 0.8849], ["O", 0.0809, 0.3389, 0.5765], ["O", 0.6301, 0.056, 0.6714], ["O", 0.928, 0.5938, 0.8938], ["O", 0.9232, 0.8297, 0.8769], ["O", 0.1684, 0.2239, 0.8935], ["Hf", 0.4811, 0.6756, 0.7298], ["O", 0.808, 0.4379, 0.7415], ["O", 0.2848, 0.1679, 0.5696], ["O", 0.2783, 0.7169, 0.7326], ["Hf", 0.1244, 0.1933, 0.6005], ["Hf", 0.2305, 0.103, 0.5156], ["O", 0.6547, 0.5821, 0.7909], ["Hf", 0.3078, 0.4555, 0.8812], ["O", 0.2412, 0.5762, 0.5449], ["Hf", 0.7441, 0.9892, 0.4886], ["O", 0.04, 0.3156, 0.7333], ["O", 0.9489, 0.3158, 0.885], ["O", 0.3893, 0.7372, 0.5245], ["Hf", 0.108, 0.6418, 0.7154], ["O", 0.4381, 0.7004, 0.6699], ["Hf", 0.6527, 0.1497, 0.7231], ["O", 0.2925, 0.6273, 0.9005], ["O", 0.4604, 0.5021, 0.4852], ["O", 0.1104, 0.6984, 0.8472], ["O", 0.258, 0.931, 0.5325], ["O", 0.5691, 0.9483, 0.4799], ["O", 0.8878, 0.6107, 0.8073], ["O", 0.4872, 0.5052, 0.7258], ["Hf", 0.1583, 0.871, 0.6293], ["O", 0.242, 0.4123, 0.9528], ["O", 0.6449, 0.9757, 0.8414], ["O", 0.6149, 0.8538, 0.6382], ["Hf", 0.4657, 0.9396, 0.8453], ["Y", 0.2525, 0.6914, 0.8011], ["Hf", 0.8836, 0.4686, 0.8538], ["Hf", 0.0085, 0.1857, 0.8436], ["O", 0.0564, 0.0189, 0.622], ["O", 0.7824, 0.833, 0.4643], ["O", 0.9044, 0.3961, 0.9789], ["O", 0.7067, 0.6749, 0.8677], ["O", 0.364, 0.8698, 0.9804], ["O", 0.726, 0.4119, 0.861], ["Y", 0.1529, 0.4174, 0.5246], ["Hf", 0.7749, 0.0395, 0.8031], ["O", 0.9306, 0.9995, 0.4868], ["O", 0.5448, 0.1523, 0.5952], ["O", 0.3985, 0.3942, 0.5641], ["O", 0.2174, 0.0426, 0.947], ["O", 0.7264, 0.2009, 0.7793], ["O", 0.2637, 0.4591, 0.823], ["Hf", 0.2065, 0.7532, 0.5397], ["O", 0.5061, 0.9137, 0.5742], ["O", 0.9705, 0.7677, 0.9504], ["O", 0.0952, 0.0243, 0.8527], ["O", 0.5131, 0.6286, 0.5851], ["Hf", 0.7845, 0.6015, 0.7539], ["Hf", 0.7962, 0.7275, 0.9144], ["Hf", 0.9195, 0.0837, 0.6674], ["O", 0.0735, 0.1066, 0.5467], ["O", 0.1225, 0.6128, 0.9754], ["Hf", 0.3659, 0.7867, 0.9181], ["O", 0.0488, 0.2132, 0.969], ["O", 0.8233, 0.043, 0.6168], ["O", 0.5955, 0.3476, 0.9452], ["Hf", 0.2264, 0.0403, 0.8084], ["O", 0.0405, 0.4959, 0.4816], ["O", 0.7435, 0.9804, 0.5481], ["Hf", 0.0803, 0.3339, 0.9263], ["Hf", 0.4332, 0.9046, 0.5196], ["O", 0.3963, 0.3008, 0.8879], ["O", 0.7176, 0.1501, 0.4659], ["O", 0.2503, 0.2689, 0.6414], ["Hf", 0.3327, 0.1361, 0.9058], ["O", 0.1594, 0.2139, 0.8077], ["O", 0.129, 0.5526, 0.7661], ["O", 0.1756, 0.7439, 0.4797], ["O", 0.4879, 0.7059, 0.9521], ["O", 0.4713, 0.8729, 0.7228], ["Hf", 0.6483, 0.8848, 0.6982], ["O", 0.1834, 0.8161, 0.9183], ["O", 0.444, 0.6778, 0.7919], ["O", 0.8659, 0.0184, 0.9488], ["Hf", 0.5796, 0.3373, 0.8867], ["O", 0.6257, 0.6417, 0.4519], ["O", 0.9337, 0.1332, 0.7913], ["O", 0.757, 0.6026, 0.9572], ["O", 0.0279, 0.018, 0.7086]]}, "definitions": "The barrier for holes is the channel's valence edge less the insulator's, and that for electrons is the insulator's conduction edge less the channel's. By our own rule, the glass's valence edge passes over one filled level for every 20 anions, which in oxides usually puts it 0.2 to 0.7 eV under the highest, and with nitrogen can put it further. Its conduction edge passes over up to as many empty levels that are spread over fewer than ten atoms.", "run_times": ["r²SCAN and HSE06 on the channel's crystal in our DFT code (8 atoms): 44 s on 16 vCPUs (Intel Xeon).", "melt, quench and vibrations of the glass with PET-MAD, 6 runs (106 atoms): 2,317 to 2,906 s each on 4 vCPUs (AMD EPYC).", "r²SCAN relaxation of the glass in our DFT code, 6 runs (106 atoms): 122 to 735 s each on 16 vCPUs (AMD EPYC, Intel Xeon).", "levels of the glass in our DFT code, once with HSE06 and twice with dielectric-dependent PBE0, 6 runs (106 atoms): 489 to 1,132 s each on 16 vCPUs (AMD EPYC, Intel Xeon).", "melt and quench of the insulator on the channel with PET-MAD, 10 runs (225 atoms): 771 to 1,167 s each on 16 vCPUs (AMD EPYC, Intel Xeon).", "r²SCAN relaxation of the stack in our DFT code, 10 runs (225 atoms): 442 to 1,958 s each on 16 vCPUs (AMD EPYC, Intel Xeon)."]}